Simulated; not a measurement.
{"formula": "Sc2WO6", "space_group": "P321", "property": "quasiparticle band gap", "method": {"name": "G₀W₀ from r²SCAN, without phonons or spin–orbit coupling, but for the values that name the coupling", "program": "dft", "known_error": "In our tests on 47 oxides of early transition metals, G₀W₀ from r²SCAN was nearly always too wide: by 0.3 eV on average against ten band gaps, and by 1.2 against 37 edges of absorption. With Ti, V or Cr that is probably partly because our basis is incomplete."}, "notes": ["For the gap with spin–orbit coupling, each band edge is moved as the coupling moves it in r²SCAN.", "Excitons absorb light below this gap: by some tens of meV in a covalent semiconductor, by up to several tenths of an eV in an oxide, and by 1 to 4 eV where molecular ions or separate groups, such as NO₂⁻ or VO₄³⁻, hold them.", "The DFT code gives the quasiparticle levels, and our own scripts extrapolate them in plane waves and k-points and interpolate them onto a denser mesh of k-points."], "structure": {"cell": {"a": 8.737, "c": 4.773}, "sites": [["Sc", "3e", 0.3665, 0, 0], ["Sc", "3f", 0.7027, 0, 0.5], ["W", "1a", 0, 0, 0], ["W", "2d", "1/3", "2/3", 0.4995], ["O", "6g", 0.0891, 0.2094, 0.2226], ["O", "6g", 0.1245, 0.5805, 0.2746], ["O", "6g", 0.2229, 0.4568, 0.7248]], "relaxed_in": "r²SCAN", "starting_structure": "a guess, made by putting other elements into another crystal's structure, and relaxing or resizing it with learned potentials"}, "values": {"band_gap_eV": 4.84, "gap_type": "indirect", "valence_top_at": "A", "conduction_bottom_at": "Γ", "least_direct_gap_eV": 4.96, "least_direct_gap_at": "Γ", "numerical_error_eV": 0.07, "quasiparticle_weight_at_valence_top": 0.74, "quasiparticle_weight_at_conduction_bottom": 0.79, "gap_between_the_same_states_in_r²SCAN_eV": 3.5, "gap_between_the_same_states_with_bare_exchange_eV": 13.9, "band_gap_with_spin_orbit_eV": 4.78, "least_direct_gap_with_spin_orbit_eV": 4.89}, "ground_state": {"method": "r²SCAN", "program": "dft", "energy_above_hull_meV_per_atom": 0, "band_gap_eV": 3.49, "band_gap_with_spin_orbit_eV": 3.44, "magnetic_order": "none"}, "notes_on_the_results": {"notes": ["On 18 k-points, with the screening and the empty bands cut off at 100 eV, G₀W₀'s gap is an unconverged 4.66 eV. Extrapolating the mesh, from 9 and 18 points, changes that by 0.00 eV. Extrapolating the basis, by runs with harder PAW files and cutoffs of up to 260 eV on a coarser mesh, and by a remainder that is fitted to higher cutoffs in small cells, changes it by +0.17 eV. The numerical error is about ±0.07 eV, mostly from the basis."]}, "run_times": {"this_property": ["G₀W₀@r²SCAN quasiparticle energies with their ground state, 4 runs (27 atoms): from 19 s (2 k-points, 825 bands, 100 eV screening cutoff) to 1.7 min (2 k-points, 1,648 bands, 165 eV screening cutoff) on 4 vCPUs (AMD EPYC), summing to 4.2 min.", "G₀W₀@r²SCAN quasiparticle energies with their ground state, 2 runs (27 atoms): 51 s (18 k-points, 825 bands, 100 eV screening cutoff) and 94 s (2 k-points, 3,133 bands, 260 eV screening cutoff) on 16 vCPUs (AMD EPYC).", "r²SCAN single point with band energies, 2 runs (27 atoms, 36 k-points): 16 s (bands at 3 k-points) and 18 s (bands at 5 k-points) on 4 vCPUs (AMD EPYC).", "r²SCAN+SOC single point with band energies (27 atoms, 36 k-points, with a search for the band edges over many further k-points): 27 s on 16 vCPUs (AMD EPYC).", "Together these used 65 vCPU-minutes."]}}